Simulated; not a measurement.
{"formula": "Nb5Ru10AlB4", "space_group": "P4/m", "property": "relaxed structure and formation energy", "method": {"name": "r²SCAN", "program": "dft", "known_error": "On alloys and other crystals with few anions or none in our tests, it missed measured formation enthalpies by 0.05 eV per atom and volumes by 1.5% on average. Its competing phases and elements may have used any of our builds. Put on one zero, their energies agreed within 0.13 meV per atom in nine of ten, but about one magnetic run in fifty ended in another state."}, "notes": ["A learned potential took the relaxation's first steps, and DFT finished it. No distortion of lower symmetry was looked for, except any that an order of spins or orbitals brings, so the crystal may be unstable against one.", "The hull is built from a list of measured and predicted phases of these elements, in the same method. Most of those were relaxed by a learned potential and then loosely by DFT, which in a few left the potential's cell as it was.", "In our tests the cohesive energies of 22 transition metals missed by 0.4 eV per atom on average, and a compound carries its elements' errors in proportion.", "The states at the Fermi level are averaged over about 0.1 eV.", "A label such as Nb1 counts that element's sites, in the structure's order.", "Our list of phases has no other structure of this formula, so none was compared."], "values": {"formation_energy_eV_per_atom": -0.577, "energy_above_hull_meV_per_atom": 0, "cohesive_energy_eV_per_atom": 6.75, "band_gap_eV": 0.0, "states_at_fermi_level_per_eV_per_atom": 0.29, "unenhanced_sommerfeld_coefficient_mJ_per_K2_per_mol_of_atoms": 0.68, "density_g_per_cm3": 9.86, "volume_Å3_per_atom": 13.01, "magnetic_order": "none", "dimensions_of_bonding": 3, "is_polar": false, "nearest_neighbours_Å": {"Ru–B": 2.14, "Ru–Al": 2.58, "Nb–Ru": 2.62, "Nb–B": 2.64}, "neighbours": {"Nb1": "8 Ru at 2.62 Å and 6 Nb (2 at 3.00 and 4 at 3.47 Å)", "Nb2": "3 B (1 at 2.64, 1 at 2.75 and 1 at 2.93 Å), 10 Ru at 2.77 to 2.96 Å, 3 Nb (2 at 3.00 and 1 at 3.47 Å) and 1 Al at 3.39 Å", "Ru1": "4 B at 2.21 Å, 6 Ru (2 at 2.70, 2 at 2.74 and 2 at 3.00 Å) and 4 Nb at 2.77 Å", "Ru2": "2 B at 2.20 Å (86° apart), 6 Nb (2 at 2.62, 2 at 2.83 and 2 at 2.96 Å) and 6 Ru at 2.70 to 3.04 Å", "Ru3": "2 B at 2.14 Å (89° apart), 2 Al at 2.58 Å, 6 Ru at 2.74 to 3.00 Å and 4 Nb (2 at 2.79 and 2 at 2.89 Å)", "Al": "8 Ru at 2.58 Å and 2 Al at 3.00 Å", "B": "6 Ru (2 at 2.14, 2 at 2.20 and 2 at 2.21 Å) and 3 Nb (1 at 2.64, 1 at 2.75 and 1 at 2.93 Å)"}, "lowest_mixture_of_other_formulas": [{"formula": "Nb3Ru5B2", "space_group": "P4/mbm", "share_of_atoms": 0.5, "formation_energy_eV_per_atom": -0.517, "structure_is_from": "the Materials Project"}, {"formula": "Nb2Ru5AlB2", "space_group": "P4/mbm", "share_of_atoms": 0.5, "formation_energy_eV_per_atom": -0.616, "structure_is_from": "Alexandria"}], "energy_above_that_mixture_meV_per_atom": -11}, "structure": {"cell": {"a": 9.315, "c": 2.999}, "sites": [["Nb", "1a", 0, 0, 0], ["Nb", "4j", 0.1803, 0.3264, 0], ["Ru", "2f", 0, 0.5, 0.5], ["Ru", "4k", 0.0718, 0.7809, 0.5], ["Ru", "4k", 0.2857, 0.5701, 0.5], ["Al", "1c", 0.5, 0.5, 0], ["B", "4j", 0.1287, 0.6171, 0]], "relaxed_in": "r²SCAN", "before_relaxation": {"source": "a guess, made by putting other elements into another crystal's structure, and relaxing or resizing it with learned potentials", "space_group": "P4/m", "cell": {"a": 9.327, "c": 2.997}, "sites": [["Nb", "1a", 0, 0, 0], ["Nb", "4j", 0.1797, 0.3261, 0], ["Ru", "2f", 0, 0.5, 0.5], ["Ru", "4k", 0.0709, 0.7812, 0.5], ["Ru", "4k", 0.2846, 0.5692, 0.5], ["Al", "1c", 0.5, 0.5, 0], ["B", "4j", 0.1288, 0.6172, 0]]}}, "notes_on_the_results": {"notes": ["The formation energy is relative to bcc Nb, hcp Ru, fcc Al and α-rhombohedral B.", "The relaxed crystal is itself among the listed phases, one built by analogy with a form of Nb₅CrRu₁₀B₄.", "No lower state came from starting with parallel or opposed spins."]}, "run_times": {"relaxation_and_ground_state": ["The learned potential PET-MAD, first guess at the structure, which DFT may not use (20 atoms): 13 s on 4 vCPUs (AMD EPYC).", "r²SCAN single point, 4 runs (20 atoms): from 10 s (128 k-points, light settings) to 20 s (32 k-points, spin-polarised) on 4 vCPUs (AMD EPYC), summing to 53 s.", "r²SCAN single point, 9 runs: from 8 s (20 atoms, 126 k-points, spin-polarised, light settings) to 22 s (40 atoms, 64 k-points, spin-polarised, light settings) on 16 vCPUs (AMD EPYC), summing to 2.2 min.", "r²SCAN relaxation (20 atoms, 144 k-points, 5 steps): 13 s on 16 vCPUs (AMD EPYC).", "r²SCAN single point with band energies (20 atoms, 162 k-points, bands at 132 k-points): 18 s on 16 vCPUs (AMD EPYC).", "Together these used 48 vCPU-minutes."]}}